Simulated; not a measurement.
{"formula": "Ta4Nb4V", "space_group": "I4/mmm", "property": "relaxed structure and formation energy", "method": {"name": "r²SCAN", "program": "dft", "known_error": "On magnetic metals in our tests, it missed measured formation enthalpies by 0.08 eV per atom and volumes by 2% on average. Its competing phases and elements may have used any of our builds. Put on one zero, their energies agreed within 0.13 meV per atom in nine of ten, but about one magnetic run in fifty ended in another state."}, "notes": ["A learned potential took the relaxation's first steps, and DFT finished it. No distortion of lower symmetry was looked for, except any that an order of spins or orbitals brings, so the crystal may be unstable against one.", "The values with spin–orbit coupling rest on a further run, with no atom moved and the spins started along c. All the others leave it out.", "The hull is built from a list of measured and predicted phases of these elements, in the same method. Most of those were relaxed by a learned potential and then loosely by DFT, which in a few left the potential's cell as it was.", "In our tests the cohesive energies of 22 transition metals missed by 0.4 eV per atom on average, and a compound carries its elements' errors in proportion.", "The states at the Fermi level are averaged over about 0.1 eV.", "The formation energy is relative to bcc Ta, bcc Nb and bcc V.", "Our list of phases has no other structure of this formula, so none was compared.", "r²SCAN can give a metal moments that are too large, or that the real one lacks, and can choose the wrong order."], "values": {"formation_energy_eV_per_atom": 0.0, "energy_above_hull_meV_per_atom": 28, "cohesive_energy_eV_per_atom": 6.91, "band_gap_eV": 0.0, "states_at_fermi_level_per_eV_per_atom": 1.09, "unenhanced_sommerfeld_coefficient_mJ_per_K2_per_mol_of_atoms": 2.56, "density_g_per_cm3": 11.97, "volume_Å3_per_atom": 17.66, "magnetic_order": "antiferromagnetic", "kind_of_order_is_decided_in_this_method": true, "net_moment_μB_per_formula_unit": 0.0, "formation_energy_with_spin_orbit_eV_per_atom": -0.003, "band_gap_with_spin_orbit_eV": 0.0, "states_at_fermi_level_with_spin_orbit_per_eV_per_atom": 1.11, "dimensions_of_bonding": 3, "is_polar": false, "nearest_neighbours_Å": {"Ta–V": 2.8, "Ta–Nb": 2.83}, "neighbours": {"Ta": "2 V at 2.80 Å, 6 Nb (4 at 2.83 and 2 at 3.31 Å) and 6 Ta (2 at 2.92, 2 at 3.21 and 2 at 3.29 Å)", "Nb": "6 Ta (4 at 2.83 and 2 at 3.31 Å), 7 Nb (4 at 2.87, 2 at 3.29 and 1 at 3.32 Å) and 1 V at 3.26 Å", "V": "8 Ta at 2.80 Å, 4 Nb at 3.26 Å and 2 V at 3.29 Å"}, "lowest_mixture_of_other_formulas": [{"formula": "Ta2Nb3", "space_group": "C2/m", "share_of_atoms": 0.741, "formation_energy_eV_per_atom": -0.005, "structure_is_by_analogy": true}, {"formula": "TaV2", "space_group": "P6_3/mmc", "share_of_atoms": 0.167, "formation_energy_eV_per_atom": -0.136, "structure_is_by_analogy": true}, {"formula": "Ta", "space_group": "P-42_1m", "share_of_atoms": 0.093, "formation_energy_eV_per_atom": -0.01, "lies_below_the_elements_reference": true, "structure_is_from": "the Materials Project"}], "energy_above_that_mixture_meV_per_atom": 28}, "structure": {"cell": {"a": 9.828, "c": 3.292}, "sites": [["Ta", "8h", 0.3369, 0.3369, 0], ["Nb", "8i", 0.3313, 0, 0], ["V", "2a", 0, 0, 0]], "relaxed_in": "r²SCAN", "before_relaxation": {"source": "a calculated one from the Alexandria database", "space_group": "I4/mmm", "cell": {"a": 9.859, "c": 3.288}, "sites": [["Ta", "8h", 0.3388, 0.3388, 0], ["Nb", "8i", 0.3316, 0, 0], ["V", "2a", 0, 0, 0]]}}, "notes_on_the_results": {"notes": ["The TaV₂ in the mixture lies 15 meV per atom below a measured form, which is in space group Fd-3m (COD 1527465)."]}, "run_times": {"relaxation_and_ground_state": ["The learned potential PET-OMat, first guess at the structure, which DFT may not use (9 atoms): 10 s on 4 vCPUs (AMD EPYC).", "r²SCAN single point, 4 runs: from 9 s (9 atoms, 192 k-points, light settings) to 25 s (18 atoms, 96 k-points, spin-polarised, light settings) on 4 vCPUs (AMD EPYC), summing to 58 s.", "r²SCAN single point, 7 runs (spin-polarised): from 11 s (18 atoms, 96 k-points, light settings) to 38 s (36 atoms, 48 k-points, light settings) on 16 vCPUs (AMD EPYC), summing to 2.7 min.", "r²SCAN relaxation, 3 runs (spin-polarised): from 17 s (9 atoms, 375 k-points, 6 steps) to 29 s (18 atoms, 120 k-points, 5 steps) on 16 vCPUs (AMD EPYC), summing to 69 s.", "r²SCAN single point with band energies (18 atoms, 288 k-points, bands at 222 k-points, spin-polarised): 86 s on 16 vCPUs (AMD EPYC).", "r²SCAN single point with density of states (18 atoms, 75 k-points, 600-point k-mesh for the density of states, spin-polarised): 28 s on 16 vCPUs (AMD EPYC).", "r²SCAN+SOC single point with density of states (18 atoms, 75 k-points, 600-point k-mesh for the density of states): 2.3 min on 16 vCPUs (AMD EPYC).", "Together these used 2.2 vCPU-hours."]}}